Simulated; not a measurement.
{"formula": "C16H18O4", "space_group": "P2_1/c", "property": "refractive index and optical absorption", "method": {"name": "r²SCAN+rVV10 by independent particles, moved to HSE06's gap, without excitons, local fields, phonons or spin–orbit coupling", "program": "dft", "known_error": "In our tests on three crystals of molecules or rare-gas atoms the refractive index was 6 to 9% too high, partly because their relaxed cells are denser than the measured ones."}, "notes": ["Local fields, which are strong in a molecule or a molecular ion, would lower the index most along its bonds, and can halve the birefringence, though they hardly changed a carbonate's.", "The onsets rest on HSE06's gap, which is too narrow in such crystals, and leave out excitons, which lower a real edge and so take back much of that error, or reverse it. In our two tests, that gap lay 0.3 and 0.4 eV above the measured edge of absorption.", "The remaining notes are on the crystal's structure and ground state.", "In a crystal of molecules, the gap in r²SCAN+rVV10 was typically 35 to 45% narrower than by G₀W₀ in our tests."], "structure": {"cell": {"a": 14.924, "b": 4.929, "c": 8.976, "beta": 97.05}, "sites": [["C", "4e", 0.0289, 0.1063, 0.465], ["C", "4e", 0.1287, 0.0609, 0.5073], ["C", "4e", 0.1748, 0.6419, 0.94], ["C", "4e", 0.1763, 0.218, 0.6196], ["C", "4e", 0.2663, 0.6879, 0.983], ["C", "4e", 0.267, 0.1727, 0.6654], ["C", "4e", 0.3124, 0.5313, 0.0972], ["C", "4e", 0.4491, 0.7287, 0.5829], ["H", "4e", 0.0051, 0.2806, 0.2665], ["H", "4e", 0.0107, 0.1951, 0.0077], ["H", "4e", 0.1401, 0.7324, 0.3516], ["H", "4e", 0.1421, 0.1212, 0.1726], ["H", "4e", 0.2998, 0.6525, 0.4283], ["H", "4e", 0.3032, 0.2049, 0.2537], ["H", "4e", 0.4193, 0.5297, 0.5995], ["H", "4e", 0.4495, 0.7354, 0.9626], ["H", "4e", 0.5177, 0.733, 0.6401], ["O", "4e", 0.0029, 0.0957, 0.3073], ["O", "4e", 0.4015, 0.5627, 0.1494]], "relaxed_in": "r²SCAN+rVV10", "starting_structure": "a measured one from the Crystallography Open Database"}, "values": {"refractive_index_at_long_wavelengths": 1.73, "electronic_permittivity": 3.01, "refractive_index_at_589_nm": 1.78, "refractive_index_at_589_nm_by_polarisation": {"at 14° from c": 1.67, "along b": 1.72, "at 21° from a": 1.93}, "birefringence_at_long_wavelengths": 0.224, "birefringence_at_589_nm": 0.255, "abbe_number": 24, "onset_of_direct_absorption_at_1_per_μm_eV": 4.4, "onset_above_band_gap_eV": 0.0, "onset_of_direct_absorption_at_10_per_μm_eV": 4.58, "direct_absorption_at_589_nm_per_μm": 0, "efficiency_of_an_ideal_solar_cell_0.5_μm_thick_by_direct_absorption_percent": 0.0}, "ground_state": {"method": "r²SCAN+rVV10", "program": "dft", "energy_above_hull_meV_per_atom": 195, "magnetic_order": "none"}, "notes_on_the_results": {"notes": ["Every transition is moved up by 0.82 eV, which makes the least direct gap 4.39 eV, as in HSE06. That is also its band gap.", "The transition across r²SCAN+rVV10's least direct gap, at Γ, is allowed: its Kane energy 2|p|²/m is 1.16 eV, as a mean over polarisations. That is summed over the 2 transitions within about 0.03 eV of the lowest.", "Some polarisation reaches 1 per μm at 4.39 eV, and at 4.91 eV all of them do, a spread of 0.52 eV. The first polarisation lies at 26° from a and the last at 25° from c, 82° apart.", "Up to 11 eV, the mean ε₂, smoothed by 0.1 eV, has peaks of 3.8 at 5.3 eV and 6.0 at 6.1 eV.", "The remaining notes are on the crystal's structure and ground state.", "Its volume ends 6% smaller than in the measured structure from which it began. The calculation leaves out thermal and zero-point expansion."]}, "run_times": {"this_property": ["HSE06 single point with band energies (76 atoms, 8 k-points, bands at 4 k-points): 30 s on 16 vCPUs (Intel Xeon).", "r²SCAN+rVV10 single point with independent-particle optics (76 atoms, 30 k-points, 275 bands, k·p interpolation between the k-points): 41 s on 16 vCPUs (Intel Xeon).", "r²SCAN+rVV10 single point with independent-particle optics (76 atoms, 30 k-points, 1 k-point for the optics, 110 empty bands): 35 s on 16 vCPUs (Intel Xeon).", "Together these used 28 vCPU-minutes."]}}